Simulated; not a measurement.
{"formula": "Mg2SnO4", "space_group": "Imma", "property": "point defect", "of": {"defect": "V on Sn's site"}, "method": {"name": "HSE06 supercell at one k-point, with the atoms held where r²SCAN left them after a search in PBEsol, and corrected for its size", "program": "VASP 6.6.1, with our DFT code for the band gap and the permittivities, and pydefect 0.10.1 for the correction", "known_error": "Twelve levels of V to Ni in five semiconductors, none an oxide or halide, lay 0.2 eV too near the valence band on average and up to 0.75."}, "notes": ["Charges from +1 to −1 were calculated, in a supercell of 84 atoms whose images lie 10.5 Å apart. There, at one mean-value k-point, away from Γ, VASP relaxed 14 defect structures with PBEsol, and then, with r²SCAN, the best at each charge that the defect held. A relaxation stops, often at its first step in the second functional, once it is predicted to gain under 4 meV more in the first or 8 meV in the second, and that gain is counted. One that runs out of steps may have up to 50 meV left. The size correction (after Kumagai and Oba) uses a static permittivity of 7.5 to 8.8 by axis.", "Where V has a partly filled d or f shell, its levels are less sure, since its structures and spins come from semilocal functionals, and a hybrid too can misplace such a shell.", "Only the nearest neighbours are listed, so longer bonds may be left out.", "The remaining notes are on the crystal's structure and ground state.", "The gap in r²SCAN is typically 20 to 30% too narrow, by our tests."], "caution": "Some of these results are doubtful; see the notes after them.", "structure": {"cell": {"a": 6.046, "b": 6.216, "c": 8.596}, "sites": [["Mg", "4c", 0.25, 0.25, 0.25], ["Mg", "4e", 0, 0.25, 0.6371], ["Sn", "4a", 0, 0, 0], ["O", "8h", 0, 0.0181, 0.2357], ["O", "8i", 0.2334, 0.25, 0.0037]], "relaxed_in": "r²SCAN", "starting_structure": "a calculated one from the Materials Project"}, "values": {"host_band_gap_eV": 4.48, "stable_charges": [1, 0, -1], "transition_levels": [{"charges": "+1/0", "above_valence_band_eV": 1.34, "below_conduction_band_eV": 3.14}, {"charges": "0/-1", "above_valence_band_eV": 3.5, "below_conduction_band_eV": 0.97}]}, "ground_state": {"method": "r²SCAN", "program": "our DFT code", "energy_above_hull_meV_per_atom": 10, "magnetic_order": "none"}, "notes_on_the_results": {"notes": ["VASP then ran HSE06 on three of the defect's structures and on the perfect cell, with the atoms held. Those are the states that were stable in r²SCAN or might become so, with any other spin that lay lowest in PBEsol but that neither of the two could hold, and the hybrid hasn't tested any other charge. The valence-band top is the perfect cell's highest level, moved by r²SCAN's step from its k-point to the true top, and the gap of 4.5 eV is HSE06's by our DFT code. These values leave out spin–orbit coupling, which hardly changes the ground state's gap.", "As the Fermi level rises through the gap, the defect's charge goes from +1 to 0, then −1. (+1/0) lies 1.34 eV above the valence-band top and 3.14 eV below the conduction-band bottom. (0/−1) lies 3.50 eV above the valence-band top and 0.97 eV below the conduction-band bottom.", "Counting from the valence-band top, the study from r²SCAN's energies, in the same gap, has (+1/0) at 2.00 eV; (0/−1) at 3.91 eV.", "At a charge of +1, it has 6 O at 1.85 to 1.94 Å, where Sn had 6 O at 2.03 to 2.10 Å. At a charge of 0, with one unpaired electron and 91% of the atoms' spin on one V, it has 6 O at 1.87 to 2.03 Å, where Sn had 6 O at 2.03 to 2.10 Å. At a charge of −1, with two unpaired electrons and 97% of the atoms' spin on one V, it has 6 O at 1.99 to 2.09 Å, where Sn had 6 O at 2.03 to 2.10 Å.", "HSE06 often makes so wide a gap too narrow, by a few tenths of an eV or, in the widest, by over 2 eV, so levels may lie further from one edge or both than is given, and one just inside the true gap may be missed.", "The remaining notes are on the crystal's structure and ground state.", "The crystal lies 10 meV per atom above another structure of this formula, one from Alexandria in space group P4_122."]}, "run_times": {"this_property": ["Our DFT code, r²SCAN single point (14 atoms, 4×4×4 k-mesh): 9 s on 4 vCPUs (AMD EPYC).", "Our DFT code, HSE06 single point with band energies (14 atoms, 3×3×3 k-mesh, bands at 1 k-point): 14 s on 16 vCPUs (AMD EPYC).", "Our DFT code, r²SCAN single point with band energies (14 atoms, 5×5×5 k-mesh, bands at 4 k-points): 11 s on 4 vCPUs (AMD EPYC).", "Our DFT code, r²SCAN DFPT Γ-point phonons, permittivity and Born charges with their ground state (14 atoms, 4×4×4 k-mesh, further k-points of its own for the field's response): 23 s on 16 vCPUs (AMD EPYC).", "pydefect, finite-size charge corrections, 15 runs: 1 to 4 s each on 4 vCPUs, summing to 47 s.", "Its runs, timed or not, include those on the perfect crystal, and the semilocal search for the defect's structures."]}}